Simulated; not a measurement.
{"formula": "Ni3N", "space_group": "P6_322", "property": "dilute substitutional solute", "of": {"solute": "Si"}, "method": {"name": "r²SCAN supercell, relaxed in a fixed cell and corrected for its strain", "program": "dft", "known_error": "In pure non-magnetic metals, plain r²SCAN missed 22 measured heats of solution by 0.13 eV on average and up to 0.5, 32 changes of volume by 0.6 Å³ and up to 3.8, with transition metals' the worst, and 18 bindings with a vacancy by 0.07 eV and up to 0.2, and all three heats at saturation were 0.3 to 0.7 eV too high; no compound was checked."}, "notes": ["One atom of Si took the place of one of Ni or N in a supercell of 96 atoms that repeats every 10.1 Å, and the atoms were relaxed in the fixed cell. Each of two unlike sites was calculated."], "values": {"replaces": "Ni", "heat_of_solution_from_its_element_eV": 0.25, "chemical_potential_of_the_replaced_atom_for_that_heat_from_its_element_eV": 0.0, "heat_of_solution_at_saturation_eV": 3.25, "change_of_volume_Å3_per_solute_atom": 1.1}, "structure": {"cell": {"a": 4.574, "c": 4.238}, "sites": [["Ni", "6g", 0.329, 0, 0], ["N", "2c", "1/3", "2/3", 0.25]], "relaxed_in": "r²SCAN", "starting_structure": "a calculated one from the Materials Project"}, "ground_state": {"method": "r²SCAN", "program": "dft", "energy_above_hull_meV_per_atom": 31, "magnetic_order": "none"}, "notes_on_the_results": {"notes": ["Its heat of solution on Ni is 0.25 eV, counted from Si (space group Fd-3m). By these energies the host lies above a mixture of other phases, and so can't grow in equilibrium. The conditions that those would set stand in for its growth, with a chemical potential, counted from the element at 0 K, of 0.00 eV for Ni. Those conditions are richer in its gas than 1 bar at 1000 K, so that limit isn't kept here. The heat would be 0.68 eV on N. At saturation the heat on Ni is 3.25 eV, with chemical potentials, counted from the elements at 0 K, of −2.99 eV for Si and 0.00 eV for Ni, in equilibrium with elemental Ni and solid Si₃N₄ from the Materials Project. The higher the heat at saturation, the less dissolves. The host lies 27 meV per atom above its competing phases of other formulas, and is taken as level with them for the chemical potentials, which is a convention: setting them by the host and some of those phases could move a heat by many times that much.", "With the Si on Ni, relaxing moves the nearest atoms: 2 N by 0.22 Å inwards. The Si ends 0.34 Å off the site, and as nearest neighbours has 2 N at 1.82 Å. By the cell's stress and the host's bulk modulus, each atom of Si would swell the crystal by 1.1 Å³, or 11% of a mean atom's volume. This state has no moments, and no run started with one on the solute.", "On N the Si would change the volume by +10.3 Å³, and has 6 Ni at 2.12 Å.", "No site between the atoms was calculated. Each cell was relaxed again after the Si had been pushed 0.3 Å off its place, so that no symmetry could hold it. That gained no more than 0.02 eV. A lower form may still have been missed. Zero-point motion and the entropy of vibrations are left out."]}, "run_times": {"this_property": ["Choice of a supercell: 2 s on 16 vCPUs (Intel Xeon).", "r²SCAN single point (8 atoms, 2,112 k-points): 45 s on 16 vCPUs (AMD EPYC).", "r²SCAN single point, 6 runs: from 31 s (8 atoms, 2,112 k-points) to 10 min (96 atoms, 176 k-points) on 16 vCPUs (AMD EPYC), summing to 23 min.", "r²SCAN relaxation in a fixed cell, 6 runs (96 atoms, 3×3×3 k-mesh): from 2.0 min (6 steps) to 5.3 min (8 steps) on 16 vCPUs (AMD EPYC), summing to 22 min.", "Together these used 12 vCPU-hours.", "Its runs, timed or not, include those on the perfect crystal, but not any shared ones behind its elements' energies and its competing phases."]}}